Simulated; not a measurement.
{"formula": "La2(CN2)NCl", "space_group": "Cmmm", "property": "refractive index and optical absorption", "method": {"name": "r²SCAN by independent particles, moved to HSE06's gap, without excitons, local fields, phonons or spin–orbit coupling", "program": "dft", "known_error": "In our tests on 54 crystals with direct gaps over 1.2 eV, it missed the refractive index measured below the gap by 3% on average, while Abbe numbers were about a quarter too high, and absorption near the edge was often only half the measured."}, "notes": ["Local fields, which are strong in a molecule or a molecular ion, would lower the index most along its bonds, and can halve the birefringence. r²SCAN misplaces the f levels of La, so the transitions from or to them are unreliable.", "The onsets share the error of HSE06's gap. In our tests on 150 semiconductors to which it gave 1 to 4 eV, HSE06 missed the measured gap by 0.3 eV on average, and was up to about 1 eV too narrow in ionic ones.", "Coordinates of k are in the reciprocal axes of the conventional cell.", "The remaining notes are on the crystal's structure and ground state.", "The gap in r²SCAN is typically 20 to 30% too narrow, by our tests."], "values": {"refractive_index_at_long_wavelengths": 2.16, "electronic_permittivity": 4.66, "refractive_index_at_589_nm": 2.24, "refractive_index_at_589_nm_by_polarisation": {"along a": 2.24, "along b": 2.3, "along c": 2.18}, "birefringence_at_long_wavelengths": 0.112, "birefringence_at_589_nm": 0.117, "abbe_number": 19, "onset_of_direct_absorption_at_1_per_μm_eV": 3.54, "onset_above_band_gap_eV": 0.8, "onset_of_direct_absorption_at_10_per_μm_eV": 4.33, "direct_absorption_at_589_nm_per_μm": 0, "efficiency_of_an_ideal_solar_cell_0.5_μm_thick_by_direct_absorption_percent": 0.8}, "structure": {"cell": {"a": 9.632, "b": 13.447, "c": 3.945}, "sites": [["La", "4g", 0.2116, 0, 0], ["La", "4j", 0, 0.3619, 0.5], ["C", "4e", 0.25, 0.25, 0], ["N", "4h", 0.3441, 0, 0.5], ["N", "8p", 0.1729, 0.3225, 0], ["Cl", "4j", 0, 0.1227, 0.5]], "relaxed_in": "r²SCAN", "starting_structure": "a measured one from the Crystallography Open Database"}, "ground_state": {"method": "r²SCAN", "program": "dft", "energy_above_hull_meV_per_atom": 0, "magnetic_order": "none"}, "notes_on_the_results": {"notes": ["Every transition is moved up by 0.70 eV, which makes the least direct gap 3.42 eV, as in HSE06. The band gap in HSE06 is 2.74 eV, and without phonons nothing is absorbed between the two.", "The transition across r²SCAN's least direct gap, at a point near k = (0, 0, 0.36), is forbidden or nearly so: its Kane energy 2|p|²/m is under 0.01 eV. The first transition at that point whose mean Kane energy is 1 eV or more lies 1.93 eV higher.", "Some polarisation reaches 1 per μm at 3.51 eV, and at 3.81 eV all of them do, a spread of 0.30 eV. By axis, it is first reached at 3.81 eV along a, 3.51 eV along b and 3.77 eV along c.", "Up to 10 eV, the mean ε₂, smoothed, has peaks of 4.9 at 5.4 eV, 6.2 at 6.5 eV and 5.2 at 8.2 eV.", "Sunlight (AM1.5G) offers 3.6 mA/cm² above the band gap of 2.74 eV, of which a film 500 nm thick on a mirror, with no reflection at its front, absorbs 0.4 by direct transitions. With only the radiative loss of a perfect absorber with that gap, a film's efficiency would be 0.8%. With so indirect a gap a real film also absorbs with a phonon's help, as silicon does, and could be far more efficient."]}, "run_times": {"this_property": ["HSE06 single point with band energies (14 atoms, 54 k-points, bands at 7 k-points): 22 s on 16 vCPUs (AMD EPYC).", "r²SCAN single point with independent-particle optics, 2 runs (14 atoms, 72 k-points): 16 s (1 k-point for the optics, 73 empty bands) and 6.3 min (99 empty bands) on 4 vCPUs (AMD EPYC).", "Together these used 32 vCPU-minutes."]}}